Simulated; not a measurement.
{"title": "Cl(g) + H* → HCl(g), at a surface Sn atom next to Ge on H-covered Ge(001)-2×1", "sort": "abstraction by a radical", "process": "epitaxy on Ge from the vapour, or its doping, pretreatment or contamination", "equation": "Cl(g) + H* → HCl(g)", "surface": "H-covered Ge(001)-2×1: rows of dimers, eight to a cell. Each dangling bond bears H. The site is the two atoms of one dimer (Sn and Ge), which each bear H. The step takes place at the first of those two atoms. In the equation, * marks a group on the surface.", "molecules": ["atomic chlorine"], "series": [{"series": "abstraction by a radical, as the reaction changes (crystal: Ge; face: (001)-2×1; cover of the other sites: H; at a surface Sn atom next to Ge)", "what_changes": "the reaction", "here": "Cl(g) + H* → HCl(g)"}, {"series": "abstraction by a radical, as the site's atoms change (reaction: Cl(g) + H* → HCl(g); crystal: Ge; face: (001)-2×1; cover of the other sites: H)", "what_changes": "the site's atoms", "here": "at a surface Sn atom next to Ge"}], "method": {"slab": "The slab has 7 atomic layers, and was built at the bulk's r²SCAN+rVV10 lattice constants. Its lowest two layers are held, as is the underside's ending of H. The top's reconstruction and cover were chosen, and weren't tested against others. For this record DFT relaxed all but the 64 held atoms of the slab's 160 (SnGe₁₁₁H₄₈), in a periodic cell of 16.00 by 16.00 Å at 90° (2.56 nm²) that is 27.5 Å high.", "dft": "Plane-wave PAW DFT in our DFT code, with a cutoff of 510 eV (around which the plane waves fade out), the single k-point (0.25, 0.25), Gaussian smearing of 0.02 eV and a dipole correction. Each gas is one molecule in a box, at the same cutoff. Structures were converged on r²SCAN+rVV10's own forces, to 0.03 eV/Å unless a doubt says otherwise, by our optimiser, in which a learned potential only chooses the next point. Each energy is then a single point with a search for lower electronic states, magnetic ones included. The values in HSE06-D3(BJ), rev-vdW-DF2 and RPBE are such single points on r²SCAN+rVV10's structures, and not those methods' own minima or saddles. RPBE has no dispersion term, so can put a state that dispersion binds, as it does a large adsorbed molecule, far too high.", "search": "Paths were searched with the potential PET-MAD (PET-MAD-S 1.6, learned from r²SCAN without spin), with D3(BJ) added. From 1 choice of reacting atoms it relaxed 80 poses with the bonds half made, tried to climb from 16 of them to saddles, and drove the bonds from 10 other starts, and found 10 paths, repeats included. One of the lowest paths was then tried in DFT. A lower path, or another reaction altogether, may exist. Any barrier between the gas and the path's start wasn't searched for in DFT.", "clusters": "A value “on a cluster” is the slab's in HSE06-D3(BJ), plus the named method's less HSE06-D3(BJ)'s on H10ClGe3Sn, which is cut from each structure around the reacting atoms, with H on its 8 cut bonds. A gas is its own cluster. Those runs are our DFT code's, all-electron and scalar-relativistic, with the functionals in x2c-TZVPPall with added diffuse functions, and with no counterpoise correction. CCSD(T) is on restricted Hartree–Fock orbitals, with a frozen core and frozen natural orbitals, in x2c-TZVPPall, and MP2 adds the step to x2c-QZVPPall with diffuse functions, without extrapolating. Whatever the cluster leaves out, such as most of a molecule's binding by dispersion, stays the hybrid's. As a test of the cut, the change from r²SCAN+rVV10 to HSE06-D3(BJ) in the reaction energy differs by 0.01 eV between cluster and slab, or 0% of that value.", "zero_point_terms": "They are harmonic, from the vibrations of 7 atoms at and around the reacting bonds, with all the others held. Each is for r²SCAN+rVV10's own states, and needn't suit a method whose value is between others.", "warnings": "The optimiser's points go through the program's interface for dynamics, which can warn of a trajectory's energy whenever the search jumps to an unrelated structure. A real change of electronic state at a given structure shows against its single point, and is then listed as a doubt."}, "known_errors": ["This sort of step missed our check against measurements. Against 3 measured activation energies for an H atom to take hydrogen from silicon or diamond, with zero-point terms added and the lowest of our mechanisms for each, r²SCAN+rVV10 was off by 0.15 eV on average (131% of their mean size), and too low in each. Most of that error is diamond's, as silicon has almost no barrier.", "In 94 random steps of this kind, a second search with two to four times the tries found a path more than 0.1 eV lower, or one with no barrier, in 6, where barriers averaged 1.0 eV. Six slower ones hadn't ended, and neither search can find a mechanism that wasn't among its routes.", "On our structures, mostly of non-metals, VASP's single points repeated 133 of r²SCAN+rVV10's barriers to 0.008 eV on average (1% of their mean size), and 159 reaction energies to 0.012 eV (1%). A finer k-mesh moved such values by under 0.01 eV on average (under 1%), and by 0.17 eV at most.", "Energies are electronic ones, extrapolated to no smearing, with no zero-point, thermal or entropy terms and no spin–orbit coupling. They hold for this slab and coverage, and the slab's size wasn't varied for this case."], "reacting_bonds": {"site_and_mechanism": "the radical bonds to the H atom", "bonds_to_form": ["Cl161–H159"], "bonds_to_break": ["Sn11–H159"]}, "outcome": "No barrier was found along this path. DFT followed it downhill to the reacted state. It starts 0.46 eV below the reactants apart, with the gas's nearest atom 2.9 Å from one of the surface's. The path's largest rise is from the path's end to the products apart.", "values": [{"quantity": "barrier from the path's start to its end", "definition": "No saddle was found, in r²SCAN+rVV10. The other methods didn't test that.", "eV": {"r²SCAN+rVV10": 0.0}}, {"quantity": "largest rise", "definition": "Each method's own largest rise from one state to a later one, between the reactants and the products, among the states that it calculated. In r²SCAN+rVV10 it's from the path's end to the products apart.", "eV": {"r²SCAN+rVV10": 0.2, "CCSD(T) on a cluster": 0.18, "HSE06-D3(BJ)": 0.24, "rev-vdW-DF2": 0.17, "RPBE": 0.0, "ωB97M-V on a cluster": 0.19}, "agreement": "The slab's 3 methods with dispersion span 0.07 eV, or 35% of r²SCAN+rVV10's value.", "zero_point_term_to_add_eV": {"r²SCAN+rVV10": -0.02}}, {"quantity": "reaction energy", "definition": "The energy of the products apart less that of the reactants apart. It's negative where the step releases energy. The surface after was relaxed from this path's end, and may not be in its lowest form.", "eV": {"r²SCAN+rVV10": -1.77, "CCSD(T) on a cluster": -1.62, "HSE06-D3(BJ)": -1.74, "rev-vdW-DF2": -1.88, "RPBE": -1.87, "ωB97M-V on a cluster": -1.69}, "agreement": "The slab's 3 methods with dispersion agree on the sign, and span 0.14 eV, or 8% of r²SCAN+rVV10's value. RPBE, without dispersion, has the same sign as r²SCAN+rVV10.", "zero_point_term_to_add_eV": {"r²SCAN+rVV10": 0.01}}, {"quantity": "reaction energy before anything leaves", "definition": "The energy of the path's end less that of the reactants apart.", "eV": {"r²SCAN+rVV10": -1.97, "CCSD(T) on a cluster": -1.81, "HSE06-D3(BJ)": -1.98, "rev-vdW-DF2": -2.05, "RPBE": -1.74, "ωB97M-V on a cluster": -1.87}, "agreement": "The slab's 3 methods with dispersion agree on the sign, and span 0.08 eV, or 4% of r²SCAN+rVV10's value. RPBE, without dispersion, has the same sign as r²SCAN+rVV10.", "zero_point_term_to_add_eV": {"r²SCAN+rVV10": 0.03}}, {"quantity": "desorption energy of what leaves", "definition": "The energy of the products apart less that of the path's end. It includes the surface's relaxation afterwards, and no barrier to it was searched for.", "eV": {"r²SCAN+rVV10": 0.2, "CCSD(T) on a cluster": 0.18, "HSE06-D3(BJ)": 0.24, "rev-vdW-DF2": 0.17, "RPBE": -0.13, "ωB97M-V on a cluster": 0.19}, "agreement": "The slab's 3 methods with dispersion agree on the sign, and span 0.07 eV, or 35% of r²SCAN+rVV10's value. RPBE, without dispersion, has the opposite sign to r²SCAN+rVV10.", "zero_point_term_to_add_eV": {"r²SCAN+rVV10": -0.02}}], "states": {"about": "All of these are r²SCAN+rVV10's, unless a key names another method. An atom's number is its place in the cell, and a bonded neighbour is any atom within about 1.3 times the sum of the covalent radii, which at a saddle can be a mere contact. Energies count from the surface before the step, with any arriving gas far away. Stiff vibrations are the harmonic ones above 1300 cm⁻¹, of the atoms around the reacting bonds alone. Bader's charges are left out where their basins were doubtful, and on a slab with covalent bonds between like atoms, where their signs can mislead. Löwdin's are on another scale, and are too positive by the electrons that their orbitals miss, as their mean shows. Atoms' moments are Hirshfeld's. A slab's gap and edges are those of the whole thin slab at its k-points, surface states and underside included, so they aren't the material's own. Those points omit Γ, so they can overstate even the slab's gap, and serve only to compare states. Where a molecule has no bound empty level, its LUMO is a state of its box. The dipole is the whole cell's, and is positive where its positive end is on top.", "in_order": [{"state": "the surface before the step", "is": "a minimum", "lengths_Å": {"Sn11–H159": 1.72}, "stiff_vibrations_per_cm": [1851, 2051], "bonded_neighbours_Å": {"Sn11": "H159 1.72, Ge23 2.61, Ge27 2.61, Ge12 2.67", "H159": "Sn11 1.72"}, "loewdin_charges_e": {"Sn11": 0.34, "H159": -0.07, "mean of all atoms": 0.03}, "gap_eV": {"r²SCAN+rVV10": 1.78, "HSE06-D3(BJ)": 2.17}, "band_edges_from_the_vacuum_eV": {"r²SCAN+rVV10": {"highest_filled": -5.12, "lowest_empty": -3.34}, "HSE06-D3(BJ)": {"highest_filled": -5.29, "lowest_empty": -3.12}}, "dipole_e_Å": 0.19}, {"state": "the arriving gas", "is": "an atom of Cl", "bonded_neighbours_Å": {"Cl161": "none"}, "loewdin_charges_e": {"Cl161": 0.01, "mean of all atoms": 0.01}, "moments_muB": {"molecule": 1.0, "Cl161": 1.0}}, {"state": "the path's start", "is": "no minimum, but the point from which DFT's free relaxation began, as the potential's search placed it", "energy_eV": -0.46, "lengths_Å": {"Cl161–H159": 2.9, "Sn11–H159": 1.73}}, {"state": "the path's end", "is": "a minimum", "energy_eV": -1.97, "lengths_Å": {"Cl161–H159": 1.3, "Sn11–H159": 2.69}, "stiff_vibrations_per_cm": [2052, 2617], "bonded_neighbours_Å": {"Sn11": "Ge23 2.63, Ge27 2.64, Ge12 2.69", "H159": "Cl161 1.30", "Cl161": "H159 1.30"}, "loewdin_charges_e": {"Sn11": 0.17, "H159": 0.23, "Cl161": -0.19, "mean of all atoms": 0.03}, "moments_muB": {"cell": 1.0, "Sn11": 0.48}, "gap_eV": {"r²SCAN+rVV10": 0.68, "HSE06-D3(BJ)": 0.97}, "dipole_e_Å": 0.08}, {"state": "the surface after the step", "is": "a minimum", "stiff_vibrations_per_cm": [2048], "bonded_neighbours_Å": {"Sn11": "Ge23 2.64, Ge27 2.64, Ge12 2.70"}, "loewdin_charges_e": {"Sn11": 0.21, "mean of all atoms": 0.03}, "moments_muB": {"cell": 1.0, "Sn11": 0.53}, "gap_eV": {"r²SCAN+rVV10": 0.75, "HSE06-D3(BJ)": 1.05}, "band_edges_from_the_vacuum_eV": {"r²SCAN+rVV10": {"highest_filled": -5.02, "lowest_empty": -4.26}, "HSE06-D3(BJ)": {"highest_filled": -5.17, "lowest_empty": -4.11}}, "dipole_e_Å": 0.2}, {"state": "the leaving gas", "is": "a molecule of HCl", "lengths_Å": {"Cl161–H159": 1.28}, "stiff_vibrations_per_cm": [2969], "bonded_neighbours_Å": {"H159": "Cl161 1.28", "Cl161": "H159 1.28"}, "loewdin_charges_e": {"H159": 0.28, "Cl161": -0.19, "mean of all atoms": 0.05}, "homo_lumo_gap_eV": {"r²SCAN+rVV10": 7.77, "HSE06-D3(BJ)": 8.29}}]}, "structures": {"about": "Positions in Å of the reacting groups and the atoms that hold them, with the vacuum along +z. The slab is periodic in its plane, so two bonded atoms may be printed a cell apart. The minima and saddles are r²SCAN+rVV10's.", "the path's start": "Sn11 8.71 8.00 15.63; Ge12 11.38 8.00 15.42; Ge23 8.09 5.95 14.11; Ge27 8.09 10.05 14.11; H159 8.13 8.00 17.26; Cl161 7.96 8.05 20.16", "the path's end": "Sn11 8.74 8.00 15.58; Ge12 11.42 8.00 15.39; Ge23 8.08 5.94 14.08; Ge27 8.09 10.07 14.08; H159 6.95 9.29 17.11; Cl161 5.99 10.02 17.59"}, "run_times": ["relaxations with the learned potential PET-MAD and D3(BJ) (160 atoms): 27 s on 8 vCPUs (AMD EPYC).", "search for the step's paths with the learned potential PET-MAD and D3(BJ) (161 atoms): 1,220 s on 16 vCPUs (AMD EPYC).", "r²SCAN+rVV10 relaxation in our DFT code, with the learned potential PET-MAD choosing the steps, 2 runs (159 to 160 atoms): 201 to 794 s each on 16 vCPUs (Intel Xeon, Intel Xeon 6975P-C).", "r²SCAN+rVV10 single point in our DFT code, with a search for lower electronic states, 4 runs (159 to 161 atoms): 228 to 4,700 s each on 16 vCPUs (AMD EPYC, Intel Xeon).", "r²SCAN+rVV10 relaxation of a molecule in our DFT code, with the learned potential PET-MAD choosing the steps, 2 runs (1 to 2 atoms): 20 to 79 s each on 8 vCPUs (AMD EPYC).", "r²SCAN+rVV10 single point of a molecule in our DFT code, with a search for lower electronic states, 2 runs (1 to 2 atoms): 14 to 112 s each on 8 vCPUs (AMD EPYC).", "r²SCAN+rVV10 search for saddles and their ends in our DFT code, with the learned potential PET-MAD choosing the steps (161 atoms): 3,962 s on 16 vCPUs (AMD EPYC).", "rev-vdW-DF2 single point of a molecule in our DFT code, with a search for lower electronic states, 2 runs (1 to 2 atoms): 13 to 89 s each on 8 vCPUs (AMD EPYC, AMD EPYC 9755).", "RPBE single point of a molecule in our DFT code, with a search for lower electronic states, 2 runs (1 to 2 atoms): 5 to 29 s each on 8 vCPUs (AMD EPYC, AMD EPYC 9755).", "HSE06-D3(BJ) single point of a molecule in our DFT code, with a search for lower electronic states, 2 runs (1 to 2 atoms): 10 to 28 s each on 8 vCPUs (AMD EPYC, AMD EPYC 9755).", "rev-vdW-DF2 single point in our DFT code, with a search for lower electronic states (160 atoms): 245 s on 16 vCPUs (AMD EPYC).", "RPBE single point in our DFT code, with a search for lower electronic states (160 atoms): 249 s on 16 vCPUs (Intel Xeon).", "a run of our DFT code that needed more memory (160 atoms): 667 s on 16 vCPUs (Intel Xeon).", "HSE06-D3(BJ) single point in our DFT code, with a search for lower electronic states (160 atoms): 2,155 s on 32 vCPUs (Intel Xeon).", "rev-vdW-DF2 single points on 2 structures in our DFT code, with a search for lower electronic states (161 atoms): 2,267 s on 16 vCPUs (Intel Xeon).", "RPBE single points on 2 structures in our DFT code, with a search for lower electronic states (161 atoms): 689 s on 16 vCPUs (AMD EPYC).", "HSE06-D3(BJ) single points on 2 structures in our DFT code, with a search for lower electronic states (161 atoms): 76 s on one H100.", "r²SCAN+rVV10 force constants by finite differences in our DFT code, 3 runs (159 to 161 atoms): 1,401 to 5,833 s each on 16 vCPUs (AMD EPYC, Intel Xeon).", "r²SCAN+rVV10 force constants by finite differences in our DFT code, 2 runs (1 to 2 atoms): 28 to 75 s each on 8 vCPUs (AMD EPYC, AMD EPYC 9755).", "single points of a molecule or a capped cluster in HSE06-D3(BJ), ωB97M-V, r²SCAN+rVV10, in a triple-zeta basis, in our DFT code, 5 runs (1 to 15 atoms): 5 to 43 s each on 8 vCPUs (AMD EPYC).", "CCSD(T) of a molecule or a capped cluster in a triple-zeta basis, with MP2 in a quadruple-zeta one, in our DFT code, 3 runs (13 to 15 atoms): 44 to 347 s each on 16 vCPUs (AMD EPYC, Intel Xeon).", "CCSD(T) of a molecule or a capped cluster in a triple-zeta basis, with MP2 in a quadruple-zeta one, in our DFT code, 2 runs (1 to 2 atoms): 5 to 7 s each on 8 vCPUs (AMD EPYC)."]}